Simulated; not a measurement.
{"property": "binding energies and charge levels of a defect pair", "host": "β-Ga₂O₃", "formula": "Ga2O3", "space_group": "C2/m", "defect": "Hf on a site of Ga next to Si on a site of Ga", "symbol": "Hf_Ga–Si_Ga", "method": "The defects' values and the gaps are calculated by DFT, and not measured. The main ones are the hybrid HSE06's, with PBE0's and r²SCAN's beside them where those were obtained. The program is the DFT code, a plane-wave PAW code, at 420 eV, with one mean-value k-point in each supercell. In every functional the cell is held at r²SCAN's lattice, and the host's sites and the distances between them are r²SCAN's. At each charge r²SCAN relaxed many starts in the small cell (sites, bonds made or broken, spins and random moves), and the best of those in the main cell. HSE06 then relaxed the best few at the charges that might be stable, with further starts where a carrier might settle on one atom. PBE0, whose gap is wider, relaxed HSE06's lowest states again. Charged cells have Kumagai and Oba's correction (Phys. Rev. B 89, 195205), by our own code, with the static permittivity. Band edges are the perfect crystal's in the same functional, a hybrid's from a coarse mesh plus r²SCAN's change to a fine one, and they aren't shifted to the measured gap. As a check of the size, r²SCAN's lowest structures were relaxed again in the large cell. There is no spin–orbit coupling, dispersion term or vibrational energy. Each run's spin is collinear and fixed. Open shells with no net spin were tried only on dangling bonds in a covalent crystal, or where some moments had turned over by themselves. Holes on separate anions were mostly tried only with parallel spins, so their net spin is undecided.", "known_error": "Against 60 measured levels of pairs, most of them in Si and none a deep one in an oxide, this method's HSE06 missed by 0.09 eV on average and by at most 0.42, so close levels or spins may be in the wrong order, and 14 of the 60 came out metastable or at or beyond a band's edge. Against 18 measured binding energies HSE06 missed by 0.21 eV on average and by at most 0.74, nearly always binding too strongly. Other functionals' values weren't checked against measurements. Levels in wide-gap oxides and nitrides are probably less sure, since they move with the share of exact exchange. The large cell moved about 95% of r²SCAN's levels and bindings by 0.09 eV or less, though it tends to move a layered host's further. Searching 61 defects again, with three times the random moves, found a lower state in HSE06 for 5 of them, by 0.2 to 0.5 eV, and at 7 of 183 stable charges.", "definitions": "The two parts are nearest neighbours of their kinds of site, and an interstitial lies beside its partner or on an atom beside it. A binding energy is the separate parts' energy less the pair's, so it's positive where they attract. At a fixed charge the parts share it in the cheapest way that their counted states allow, which may leave a hole (h⁺) or an electron (e⁻) to the crystal. At a given Fermi level each has its own stable charge, and electrons come and go at that level. A neutral defect is the lowest of its neutral state and its charged ones with their carriers given to the crystal, at the band's edge or self-trapped. Each charge has the lowest sites, shape and spin that were found for it, so a level may join states on unlike sites. Levels are thermodynamic. Stable charges, structures and unlabelled values are HSE06's. A level at or just beyond an edge is of a localised state, and may lie inside the real gap, above all where HSE06's is too narrow. Another functional's values are for the same charges, from its own valence band, and may lie outside its own gap. They're left out where no such state was obtained in it, or its lowest isn't counted. A state isn't counted if a carrier has over 30% of its weight spread on the far half of the atoms, so shallow, hydrogen-like levels are missing, and such a donor or acceptor shows as charged across the gap. Nor is one in which the host breaks down at an extreme charge, by joining its anions with more holes than the parts bring or by further atoms leaving their sites, though most that have a milder charge's shape do count, as do most pairs with v_O at +2. Such states weren't searched in full. A state's energy is its cell's less the perfect cell's, with its electrons exchanged at the valence band's top and no reservoir for its atoms. Its nearest atoms are in Å from its middle. An atom's moment is the spin in its share of the cell, which can be a neighbour's dangling bond's. A small v is a vacancy.", "band_gap_eV": {"HSE06": 4.18, "PBE0": 4.9, "r2SCAN": 3.03}, "binding_energies": {"at_fixed_charge": [{"reaction": "Hf_Ga(+1) + Si_Ga(+1) → Hf_Ga–Si_Ga(+2)", "binding_eV": {"HSE06": -0.23, "PBE0": -0.22, "r2SCAN": -0.23, "r2SCAN_in_the_large_cell": -0.23}}], "by_fermi_level_in_HSE06": [{"fermi_level": "the host's own trapped hole's", "reaction": "Hf_Ga(+1) + Si_Ga(+1) → Hf_Ga–Si_Ga(+2)", "binding_eV": {"HSE06": -0.23}}, {"fermi_level": "mid-gap", "reaction": "Hf_Ga(+1) + Si_Ga(+1) → Hf_Ga–Si_Ga(+2)", "binding_eV": {"HSE06": -0.23}}, {"fermi_level": "the conduction band's bottom", "reaction": "Hf_Ga(+1) + Si_Ga(+1) → Hf_Ga–Si_Ga(+2)", "binding_eV": {"HSE06": -0.23}}], "between_neutral_defects_in_HSE06": {"binding_eV": {"HSE06": -0.23}, "with_their_carriers_in_the_crystal": ["Hf_Ga–Si_Ga(+2)", "Hf_Ga(+1)", "Si_Ga(+1)"]}, "further_apart_in_r2SCAN": {"charge": 2, "about": "Some pairings beyond nearest neighbours, on the nearest pair's kinds of site, each relaxed once at its spin, with no search. A negative energy means that it's bound more strongly.", "pairings": [{"sites_apart_Å": 4.47, "energy_above_the_nearest_pair_eV": {"r2SCAN": 0.04}}]}}, "stable_charges_in_HSE06": [2], "charge_transition_levels": [], "parts_alone": {"Hf_Ga": {"stable_charges_in_HSE06": [1], "charge_transition_levels": []}, "Si_Ga": {"stable_charges_in_HSE06": [1], "charge_transition_levels": []}}, "states": [{"method": "HSE06", "charge": 2, "stable_for_fermi_levels_eV": [0.0, 4.18], "net_spin_μB": 0, "structure": "One Hf lies on a 6-fold site of Ga, with 6 O at 2.01 to 2.14 Å. One Si lies on a 4-fold site of Ga, with 4 O at 1.64 to 1.65 Å. Those two atoms are 3.35 Å apart.", "energy_eV": {"HSE06": -8803.374}, "of_which_Kumagai_Oba_correction_eV": 0.835, "nearest_atoms": ["Hf -1.65 0.00 0.29", "Si 1.65 0.00 -0.29", "O 1.18 0.00 -1.86", "O 2.51 -1.37 -0.01", "O 2.51 1.37 -0.01", "O 0.41 0.00 0.80", "O -1.32 1.62 -0.86", "O -1.32 -1.61 -0.86", "O -3.65 0.00 0.00", "O -1.77 1.51 1.81", "O -1.76 -1.51 1.81"], "next_state_found": {"method": "HSE06", "higher_by_eV": {"HSE06": 0.07}, "net_spin_μB": 0, "structure": "One Hf lies on a 6-fold site of Ga, with 6 O at 2.00 to 2.21 Å. One Si lies on a 4-fold site of Ga, with 4 O at 1.64 to 1.66 Å. Those two atoms are 3.48 Å apart."}}], "search": {"charges_tried": [0, 1, 2], "r2SCAN_relaxations_in_the_small_cell": 239, "r2SCAN_relaxations_in_the_main_cell": 12, "HSE06_relaxations": 3}, "host_crystal": {"lattice": "relaxed in r²SCAN", "primitive_cell_Å": ["0.0000 3.0389 0.0000", "-1.3883 0.0000 5.6397", "6.1273 -1.5195 0.0024"], "atoms_Å": ["Ga 0.7000 0.0000 1.6630", "Ga 4.0390 1.5195 3.9792", "Ga 3.9246 0.0000 1.0480", "Ga 0.8144 1.5195 4.5941", "O 1.1667 0.0000 3.4363", "O 3.5723 1.5195 2.2059", "O 2.0360 0.0000 0.3591", "O 2.7030 1.5195 5.2830", "O 5.0319 0.0000 4.2674", "O -0.2929 1.5195 1.3748"], "static_permittivity_in_r2SCAN_xx_yy_zz": [10.2, 10.4, 12.2], "supercells": {"small": {"atoms": 80, "nearest_image_Å": 9.5}, "main": {"atoms": 170, "nearest_image_Å": 12.6, "matrix": [[-2, -2, -1], [-4, 1, 0], [1, -1, -2]], "k_point": [0.23, -0.188, -0.083]}, "large": {"atoms": 340, "nearest_image_Å": 16.3}}}, "notes_on_the_results": {"notes_with_values_in_HSE06_unless_they_name_another_method": ["In HSE06 the host traps a hole by itself, 0.24 eV from the band's edge, so a further one that a defect holds no more than 0.05 eV deeper isn't counted."]}, "run_times": ["search of many r²SCAN relaxations, four at a time, in the small cell, 7 runs (80 atoms): 773 to 1,802 s each on 16 vCPUs (AMD EPYC).", "r²SCAN relaxation, in the main cell, 14 runs: 52 to 265 s each on 8 vCPUs (AMD EPYC, Intel Xeon).", "HSE06 band edges, in the primitive cell (10 atoms): 16 s on 32 vCPUs (AMD EPYC).", "r²SCAN band edges, in the primitive cell, 2 runs (10 atoms): 4 to 44 s each on 32 vCPUs (AMD EPYC).", "HSE06 relaxation, in the main cell, 4 runs: 7 s each on one H100.", "r²SCAN relaxation, in the large cell: 58 s on 32 vCPUs (AMD EPYC).", "r²SCAN relaxation, in the large cell: 6 s on one H100.", "PBE0 relaxation, in the main cell, 2 runs: 6 to 7 s each on one H100.", "PBE0 band edges, in the primitive cell (10 atoms): 13 s on 32 vCPUs (AMD EPYC)."]}